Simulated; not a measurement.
{"fragment": "SiI2OC(CH3)(CHC(CH3)(O))", "formula": "SiC5H7O2I2", "face": "CsCl-type RuSi(110)", "about": "Part of a network of reactions for the thermal atomic layer deposition of RuSi on itself. The slab was cut from the crystal at rev-vdW-DF2's lattice (a = 2.931 Å), and is 6.3 Å thick, with its lowest 50% of atoms held and Ru and Si outermost. In rev-vdW-DF2 it had the lowest surface energy of 8 endings of 5 low-index faces that aren't polar, each in its smallest cell, at chemical potentials midway between those of the film's equilibria with its two neighbouring solids. In rev-vdW-DF2's tests of this slab with Cl, CO and an adatom, a finer k-mesh than the energies' moved an energy of adsorption by up to 0.03 eV (1.5%), a wider cell (where the site was the same) by 0.02 eV (1.1%), and more held layers by 0.04 eV (2.2%), where the percentages are of those energies' mean size. The film is taken to be this form of the crystal, though it may grow in another, or be amorphous.", "method": "Plane-wave PAW DFT. rev-vdW-DF2 made the structures and vibrations, from starts that learned potentials proposed, and r²SCAN+rVV10, optB88-vdW and RPBE are single points on those structures. optB88-vdW is close kin to rev-vdW-DF2, so their agreement shows little, and RPBE has no dispersion, so it binds large fragments too weakly. A star marks what is adsorbed. Each fragment is alone in its cell on a clean face, where a film that grows is crowded and rough. Energies are electronic, with no zero-point energy unless they say so. The slab is Ru56Si56, with its lowest 56 atoms held, in a cell of 1.70 nm² by 25 Å, with a dipole correction. Its k-mesh is 2×2 shifted for structures and 3×3 for energies, which are extrapolated from a Gaussian smearing of 0.2 eV. Each energy had a search for lower electronic states. rev-vdW-DF2's also tested for a magnet, and the other methods have spin only where it found one. Free molecules and solids were relaxed in rev-vdW-DF2 too, in cells and meshes of their own, and each method has one cutoff for them and the slab. Atoms count as bonded within 1.22 times the sum of their covalent radii plus 0.1 Å, and hollows of different stacking aren't told apart. Wavenumbers are with the slab held still, so by the reduced mass the stretch of a bond to one of its atoms is too low, by up to about half where that atom is much the lighter.", "search": "The learned potential PET-MAD relaxed 112 starts, which were made by docking it at random sites. It then tried 96 changes to the lowest. Another learned potential relaxed 144 more starts. DFT relaxed 4 of the proposed structures.", "known_errors": ["Against 9 binding energies of H, O and small molecules on Ru, Rh and Ir, derived from measurements, the mean absolute error was 0.33 eV (29% of the mean size) in rev-vdW-DF2, 0.49 (43%) in r²SCAN+rVV10, 0.33 (29%) in optB88-vdW and 0.29 (25%) in RPBE. In rev-vdW-DF2, all of them were too strong. RPBE's error is mostly that of NH₃ and two alkanes, which it binds too weakly or not at all. In rev-vdW-DF2, 7 differences between them of over 0.2 eV (0.61 on average) were 25% off, and 100% had the right sign. So rev-vdW-DF2 missed our pass mark (0.2 eV and 25%, with differences under 50% off and 85% right in sign). Trends between faces are barely tested. No measured case had a halogen, a precursor or a large ligand, or was on Mo or a compound.", "A random 75 early fragments were searched again, about three times as hard and from another seed. In rev-vdW-DF2 that found a state over 0.1 eV lower (3% of a mean formation energy) in 6 of them, by at most 0.8 eV. The larger ones among them had had about 50 to 65 starts on PET-MAD, where later ones have 112."], "first_starts_that_became_something_else_on_PET-MAD": {"SiIOC(CH3)(CHC(CH3)(O))* + I*": 21, "cyclo[C(CH3)(CHC(CH3)(O))OSiI]* + I*": 4, "cyclo[C(CH3)CHC(CH3)OSiIO]* + I*": 4, "SiOC(CH3)(CHC(CH3)(O))* + 2 I*": 2, "others": 4}, "formation_energy_eV": {"reaction": "5 CH4(g) + 2 H2O(g) + SiH4(g) + 2 HI(g) → SiI2OC(CH3)(CHC(CH3)(O))* + 11.5 H2(g)", "rev-vdW-DF2": 0.95, "r²SCAN+rVV10": 1.41, "optB88-vdW": 0.82, "RPBE": 4.42, "range": "3.60 eV, 189% of their mean size (0.59 eV without RPBE)", "signs": "agree"}, "in_rev-vdW-DF2": {"bonded": "O to 1 Ru; C to 1 Ru (×2); Si to 1 Ru; I to 1 Ru", "bonds_to_the_slab_Å": {"O6–Ru(s)": [2.17], "C7–Ru(s)": [2.2], "C9–Ru(s)": [2.34], "Si15–Ru(s)": [2.34], "I17–Ru(s)": [2.81]}, "own_bonds_Å": {"C1–C5": 1.5, "C5–O6": 1.24, "C5–C7": 1.49, "C7–C9": 1.45, "C9–C10": 1.51, "C9–O14": 1.39, "O14–Si15": 1.7, "Si15–I16": 2.5, "Si15–I17": 2.64}, "bader_charge_e": -0.24, "bader_charges_e": {"C1": 0.01, "C5": 0.9, "O6": -1.1, "C7": -0.14, "C9": 0.43, "C10": 0.03, "O14": -1.36, "Si15": 1.55, "I16": -0.48, "I17": -0.32}, "work_function_eV": {"clean": 5.13, "with_it": 4.53}, "d_band_centre_of_the_bonded_atoms_when_clean_eV": -1.32, "largest_move_of_a_slab_atom_Å": 0.26, "wavenumbers_cm-1": "27 34 45 50 70 91 94 101 117 134 153 183 190 223 231 266 292 297 356 395 422 439 529 592 624 652 829 867 901 968 986 991 1009 1113 1171 1236 1325 1338 1354 1405 1408 1414 1424 1587 2908 2940 2979 2996 3006 3010 3059", "poses_and_their_eV_above_it_on_the_structures_mesh": [["C to 1 Ru (×3); O to 1 Si; Si to 1 Ru; I to 1 Ru", -0.01], ["O to 1 Ru; C to 1 Ru (×2); Si to 1 Ru; I to 1 Ru", 0.0], ["O to 1 Ru; Si to 1 Ru; I to 1 Ru (×2)", 0.01], ["C to 1 Ru (×3); O to 1 Si; Si to 1 Ru and 1 Si; I to 1 Ru (×2)", 0.11]], "structure_Å": "C1 0.00 0.00 4.23; H2 -0.22 1.04 4.50; H3 -0.82 -0.66 4.53; H4 0.92 -0.28 4.76; C5 0.23 -0.09 2.75; O6 -0.46 -0.88 2.09; C7 1.33 0.75 2.20; H8 1.28 1.78 2.58; C9 2.65 0.17 2.28; C10 3.77 0.97 2.89; H11 4.76 0.56 2.64; H12 3.74 2.02 2.56; H13 3.66 0.94 3.99; O14 2.67 -1.17 2.66; Si15 3.74 -2.41 2.19; I16 5.40 -2.53 4.06; I17 2.01 -4.33 2.74; Ru(s) -0.47 -1.01 -0.08; Ru(s) 1.94 0.64 0.09; Ru(s) 4.30 -2.71 -0.06; Ru(s) 1.89 -4.40 -0.06"}, "run_times": ["a search for a fragment's poses with the learned potential PET-MAD (129 atoms): 905 s on 16 vCPUs (AMD EPYC).", "relaxations with a learned potential, and not DFT (129 atoms): 21 s on one shared H100.", "rev-vdW-DF2 relaxation of a slab, 5 runs (112 to 129 atoms): 51 to 316 s each on 16 vCPUs (AMD EPYC).", "rev-vdW-DF2 single point on a slab, with a search for lower electronic states, 4 runs (112 to 129 atoms): 32 to 777 s each on 16 vCPUs (AMD EPYC, Intel Xeon).", "r²SCAN+rVV10 single point on a slab, with a search for lower electronic states, 2 runs (112 to 129 atoms): 232 to 396 s each on 16 vCPUs (AMD EPYC, Intel Xeon).", "optB88-vdW single point on a slab, with a search for lower electronic states, 2 runs (112 to 129 atoms): 64 to 97 s each on 16 vCPUs (AMD EPYC).", "RPBE single point on a slab, with a search for lower electronic states, 2 runs (112 to 129 atoms): 51 to 63 s each on 16 vCPUs (AMD EPYC).", "rev-vdW-DF2 force constants of an adsorbate by finite differences in the DFT code, 3 runs (129 atoms): 940 to 1,045 s each on 16 vCPUs (AMD EPYC)."]}